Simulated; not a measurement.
{"formula": "CuPd3O6", "space_group": "Cmmm", "property": "magnetic moments under pressure", "method": {"name": "r²SCAN, from cells of slightly less and more volume with the shape and atoms relaxed, at 0 K", "program": "dft", "known_error": "In our tests of r²SCAN on three strongly magnetic metals, the net moment's fall with pressure was within 12% of the measured one in two of them, but three times too small in YFe₂, and in 29 crystals whose d ln m/d ln V was 1 or more, another meta-GGA found no magnetic order in half, and typically differed by a factor of two in the rest."}, "notes": ["The remaining notes are on the crystal's structure and ground state.", "Without a U, r²SCAN can turn an insulating oxide or halide with moments into a metal.", "r²SCAN can give a metal moments that are too large, or that the real one lacks, and can choose the wrong order."], "caution": "Some of these results are doubtful; see the notes after them.", "structure": {"cell": {"a": 7.172, "b": 9.892, "c": 3.082}, "sites": [["Cu", "2a", 0, 0, 0], ["Pd", "2b", 0.5, 0, 0], ["Pd", "4f", 0.25, 0.25, 0.5], ["O", "4j", 0, 0.1427, 0.5], ["O", "8p", 0.2048, 0.3723, 0]], "relaxed_in": "r²SCAN", "starting_structure": "a calculated one from the Open Quantum Materials Database"}, "values": {"log_moment_slope_with_log_volume": -0.1, "hydrostatic_bulk_modulus_GPa": 199}, "ground_state": {"method": "r²SCAN", "program": "dft", "energy_above_hull_meV_per_atom": 0, "magnetic_order": "antiferromagnetic"}, "notes_on_the_results": {"notes": ["With 2% less and more volume (steps of 0.02 in ln V), and the shape and atoms relaxed, in the same magnetic order, the pressure changes by +4.17 and −3.79 GPa, which is a bulk modulus of 199 GPa. Each 1% of volume changes a by 0.41%, b by 0.25% and c by 0.34%.", "The integral of the spin density's size, which is 0.09 μB per atom, changes by +0.19% when squeezed and by −0.22% when stretched, so d ln m/d ln V is −0.10.", "In this method a strain lowers the structure's energy, so it is mechanically unstable, and these results are for it with its symmetry kept."]}, "run_times": {"this_property": ["r²SCAN relaxation in a fixed cell, 6 runs (20 atoms, 384 k-points, spin-polarised): from 29 s (1 step) to 50 s (4 steps) on 16 vCPUs (AMD EPYC), summing to 3.9 min."]}}